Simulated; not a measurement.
{"property": "structure and energy of a dislocation's core", "host": "Mo", "host_structure": "bcc", "dislocation": "1/2⟨111⟩ screw dislocation", "burgers_vector": "1/2⟨111⟩, 2.71 Å long", "line": "⟨111⟩", "series": "The 1/2⟨111⟩ screw dislocation by host and by form, and the dislocations of Mo.", "cell": "A periodic cell of 231 atoms, 2.7 Å long along the line, has two straight dislocations of opposite sign. Each lies 24 Å from the nearest other, and the cell was strained to cancel its mean normal stresses across the line, which leaves shear stresses of up to 0.2 GPa.", "method": "Plane-wave PAW DFT, at 0 K, with no vibrations or spin–orbit coupling. Every run has a cutoff of 330 eV (the middle of its fade, and below the program's default for many elements) and Gaussian smearing of 0.25 eV. PBEsol relaxed the structures, at its own lattice. The values in r²SCAN and RPBE are single points on those, scaled to each one's own volume. Each supercell's energy follows the DFT code's search for lower electronic states, magnetic ones included. Forces are under 0.005 eV/Å on a 1×1×6 k-mesh that is shifted by a quarter step. The final energies are on nine shifted meshes, of 1×1×14 in PBEsol, r²SCAN and RPBE. Their mean stands for one with 3×3 points across the line, and twice as many along it as each has.", "search": "Classical potentials, fitted to other crystals of this sort or to this one, relaxed 120 starts from elasticity. DFT relaxed 2 of their lowest results. Only neutral cells of this period were tried.", "definition": "Energies are for each Å of one dislocation, as the mean of the two. The excess is over the same atoms in the perfect crystal, and depends on this cell. The core's energy is that less the array's anisotropic elastic energy, such that a lone dipole of width d along x has 2 E_core + 2 K ln(d/b). So it depends on the choice of b as the core's radius. The excess volume is the cell's over the crystal's for the same atoms, at the crystal's length along the line. It includes the change that would cancel the final meshes' mean normal stresses across the line, by linear elasticity.", "known_errors": "Three cores were compared with electron micrographs, within a check that failed on semiconductors. r²SCAN makes Al's Lomer core compact, as seen. In PBEsol, Ti's prismatic edge is 7% too narrow, and the partials of Al's 60° dislocation are 24% too far apart (18–36% by other fits, with 30% allowed). Energies, bond lengths and all other cores, including every bcc one, are unchecked. In 24 cores of bcc metals, a cell with about a third fewer atoms changed the core's energy by 0.02 eV/Å (4%) on average. Those tests of size had coarser k-meshes. The structure and its widths are from the relaxation's coarse mesh. In 58 tests of r²SCAN, PBEsol and RPBE on small cells, these settings gave forces within 0.5% of those at 600 eV with the default cores.", "excess_energy_eV_per_ang": {"PBEsol": 1.278, "r²SCAN": 1.322, "RPBE": 1.199}, "agreement": "They span 0.123 eV/Å, or 10% of their mean size.", "in_PBEsol": {"core_energy_eV_per_ang": 0.453, "elastic_energy_eV_per_ang": 0.825, "prefactor_K_eV_per_ang": 0.509, "excess_volume_ang3_per_ang": 2.0, "crystal": {"lattice_ang": {"a": 3.13}, "stiffness_GPa": {"C11": 494, "C12": 172, "C44": 106}}}, "structure_in_PBEsol": {"about": "z is along the line, and y normal to {110}. The atoms nearest to a core are given as element, x, y and z in Å from its middle, and Löwdin charge in e (less the cell's mean).", "cell_ang": [[26.88, -24.4, 1.35], [26.88, 24.4, -1.35], [0.0, 0.0, 2.71]], "one of the two cores": {"atoms_unlike_the_crystal's_by_common_neighbour_analysis_in_2.71_ang_of_line": {"other": 3}, "least_and_greatest_Voronoi_volume_percent_over_the_crystal's": [-0.2, 3.4], "atoms": ["Mo 1.30 -0.72 2.03 -0.02", "Mo -1.33 -0.72 0.22 -0.02", "Mo -0.01 1.56 1.13 -0.02", "Mo -0.01 -2.96 2.48 0.00", "Mo 2.59 1.54 1.57 -0.01", "Mo -2.61 1.54 0.68 0.00", "Mo 2.60 -2.94 0.99 0.00", "Mo -2.62 -2.94 1.26 0.00", "Mo 3.87 -0.72 0.37 0.00", "Mo -3.90 -0.72 1.89 0.00", "Mo 1.27 3.79 0.08 0.00", "Mo -1.29 3.79 2.18 0.00"]}}, "run_times": ["PBEsol relaxations of a clean dipole's atoms and cell, in the DFT code, 2 runs (231 atoms): 83 to 95 s each on one H200.", "PBEsol single point of a clean dipole, with a search for lower electronic states, in the DFT code, 9 runs (231 atoms): 51 to 61 s each on one H100.", "r²SCAN single point of a clean dipole, with a search for lower electronic states, in the DFT code, 9 runs (231 atoms): 88 to 115 s each on one H100.", "RPBE single point of a clean dipole, with a search for lower electronic states, in the DFT code, 9 runs (231 atoms): 50 to 74 s each on one H100."]}